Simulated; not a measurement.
{"formula": "PtAgAu2", "space_group": "P4/mmm", "property": "Mössbauer parameters", "of": {"nucleus": "197Au"}, "method": {"name": "r²SCAN", "program": "dft", "known_error": "Those of linear gold(I) were 11 to 38% too small, and those of square-planar gold(III) up to 1.9 mm/s off, most of all where the measured one is near zero."}, "notes": ["Spin–orbit coupling is left out, which can move the gradients at and beside Pt and Au. In our tests it moved some heavy elements' by next to nothing, and Bi's in Bi₂Se₃ by over half."], "structure": {"cell": {"a": 2.852, "c": 8.255}, "sites": [["Pt", "1a", 0, 0, 0], ["Ag", "1b", 0, 0, 0.5], ["Au", "2h", 0.5, 0.5, 0.2451]], "relaxed_in": "r²SCAN", "starting_structure": "a calculated one from the Alexandria database"}, "values": {"sites": {"Au": {"isomer_shift_mm_per_s": null, "quadrupole_splitting_mm_per_s": 0.13, "Vzz_1e21_V_per_m2": 1.26, "asymmetry": 0, "Vzz_axis": "along c"}}}, "ground_state": {"method": "r²SCAN", "program": "dft", "energy_above_hull_meV_per_atom": 38, "magnetic_order": "none"}, "notes_on_the_results": {"notes": ["The parameters are for atoms at rest. Velocities are for the γ ray of 77.3 keV. The splitting has the sign of eQVzz, for the ground level's tabulated quadrupole moment Q of +547 mb (Stone, IAEA, INDC(NDS)-0833, 2021).", "At Au the isomer shift comes out as −0.20 mm/s.", "By Löwdin's projections in the DFT code, Au's d orbitals hold 9.74 electrons, and dxy + dx²−y² − (dxz + dyz)/2 − dz² is 0.00, with z along the axis of Vzz. These counts move charge from anions to cations, so they compare only between sites with like neighbours, and to about 0.03 electron. A positive imbalance makes Vzz more positive, but uneven p orbitals, which aren't counted, often outweigh it.", "The isomer shift is against a source in Pt, from the density at the nucleus by a straight line that is fitted to the measured shifts of 12 sites. It misses those by nearly a fifth of their range, so the shift isn't given as a value."]}, "run_times": {"this_property": ["r²SCAN single point with electric field gradients (4 atoms, 15,138 k-points): 2.4 min on 4 vCPUs (Intel Xeon).", "r²SCAN single point with electric field gradients on a coarser k-mesh as a check (4 atoms, 5,600 k-points): 52 s on 4 vCPUs (Intel Xeon).", "r²SCAN single point (4 atoms, 3,240 k-points): 30 s on 4 vCPUs (Intel Xeon).", "Together these used 15 vCPU-minutes."]}}